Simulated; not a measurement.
{"formula": "Cd4Te2SeS", "space_group": "I-42m", "property": "effective masses", "method": {"name": "r²SCAN+rVV10 without spin–orbit coupling or phonons, as the bare bands' conductivity masses, averaged over each edge's carriers at 300 K", "program": "The DFT code and BoltzTraP2 26.3.1", "known_error": "In our tests against HSE06 with spin–orbit coupling, r²SCAN's mean masses were 8% off for the electrons of 12 semiconductors and 13% off for the holes of nine, which were mostly too light."}, "notes": ["A carrier's mass is the harmonic mean over directions.", "The distance to the next band is the least at one k-point, among the states within 0.1 eV of the edge.", "Spin–orbit coupling on its heavy atoms can change the masses markedly.", "Spin–orbit coupling splits a degenerate valence top, and can make the holes' density-of-states mass lighter.", "The remaining notes are on the crystal's structure and ground state.", "Without spin–orbit coupling, a narrow gap in r²SCAN+rVV10 of a compound of Sb, Te, Hg or Tl can be too wide as well as too narrow.", "With spin–orbit coupling a gap in r²SCAN+rVV10 is usually too narrow, so it needn't be nearer the real one than the gap without."], "structure": {"cell": {"a": 6.262, "c": 12.425}, "sites": [["Cd", "8i", 0.2426, 0.2426, 0.3871], ["Te", "4d", 0, 0.5, 0.25], ["Se", "2a", 0, 0, 0], ["S", "2b", 0, 0, 0.5]], "relaxed_in": "r²SCAN+rVV10", "starting_structure": "a calculated one from the Alexandria database"}, "values": {"electron_mass_mₑ": 0.11, "electron_masses_by_direction_mₑ": {"in the ab plane": 0.11, "along c": 0.11}, "electron_density_of_states_mass_mₑ": 0.1, "effective_density_of_conduction_states_at_300_K_per_cm3": 8.5e+17, "conduction_bottom_at": "Γ", "distance_to_the_next_conduction_band_eV": 2.23, "hole_mass_mₑ": 0.58, "hole_masses_by_direction_mₑ": {"in the ab plane": 0.51, "along c": 0.8}, "hole_density_of_states_mass_mₑ": 1.4, "effective_density_of_valence_states_at_300_K_per_cm3": 4.1e+19, "valence_top_at": "Γ", "distance_to_the_next_valence_band_eV": 0.0}, "ground_state": {"method": "r²SCAN+rVV10", "program": "dft", "energy_above_hull_meV_per_atom": 26, "magnetic_order": "none"}, "notes_on_the_results": {"notes": ["Two bands meet at the valence top."]}, "run_times": {"this_property": ["r²SCAN+rVV10 single point with band energies (8 atoms, 5×5×5 k-mesh, bands at 30 k-points): 26 s on 4 vCPUs (AMD EPYC).", "r²SCAN+rVV10 single point with band energies, 5 runs (8 atoms, 5×5×5 k-mesh): from 21 s (bands at 253 k-points) to 46 s (bands at 251 k-points) on 16 vCPUs, summing to 2.7 min.", "BoltzTraP2, band interpolation and Boltzmann transport (8 atoms, 4 bands, 656 irreducible k-points): 15 s on 4 vCPUs (AMD EPYC).", "Together these used 46 vCPU-minutes."]}}